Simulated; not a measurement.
{"formula": "Ti3FeNi2", "space_group": "P4/mmm", "property": "magnetic moments under pressure", "method": {"name": "r²SCAN, from cells of slightly less and more volume with the shape and atoms relaxed, at 0 K", "program": "dft", "known_error": "In our tests of r²SCAN on three strongly magnetic metals, the net moment's fall with pressure was within 12% of the measured one in two of them, but three times too small in YFe₂, and in 29 crystals whose d ln m/d ln V was 1 or more, another meta-GGA found no magnetic order in half, and typically differed by a factor of two in the rest."}, "notes": ["The remaining notes are on the crystal's structure and ground state.", "r²SCAN puts the magnetic metals Cr, Fe and Co too low in energy beside many of their compounds, so one that has been made can seem unstable, most of all where that element is among its competing phases.", "r²SCAN can give a metal moments that are too large, or that the real one lacks, and can choose the wrong order."], "values": {"log_moment_slope_with_log_volume": 5.63, "hydrostatic_bulk_modulus_GPa": 153}, "structure": {"cell": {"a": 2.944, "c": 9.217}, "sites": [["Ti", "1a", 0, 0, 0], ["Ti", "2g", 0, 0, 0.3396], ["Fe", "1d", 0.5, 0.5, 0.5], ["Ni", "2h", 0.5, 0.5, 0.1817]], "relaxed_in": "r²SCAN", "starting_structure": "a calculated one from the Alexandria database"}, "ground_state": {"method": "r²SCAN", "program": "dft", "energy_above_hull_meV_per_atom": 39, "magnetic_order": "ferrimagnetic"}, "notes_on_the_results": {"notes": ["With 2% less and more volume (steps of 0.02 in ln V), and the shape and atoms relaxed, in the same magnetic order, the pressure changes by +3.13 and −3.00 GPa, which is a bulk modulus of 153 GPa. Each 1% of volume changes a by 0.40% and c by 0.21%.", "The integral of the spin density's size, which is 0.57 μB per atom, changes by −12.62% when squeezed and by +9.91% when stretched, so d ln m/d ln V is 5.63. The net moment changes by −0.060 and +0.060 μB per formula unit."]}, "run_times": {"this_property": ["r²SCAN relaxation in a fixed cell, 7 runs (6 atoms, 1,152 k-points, spin-polarised): from 9 s (2 steps) to 24 s (4 steps) on 16 vCPUs (AMD EPYC), summing to 1.8 min."]}}